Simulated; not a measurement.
{"formula": "Cs2RuBr2Cl4", "space_group": "I4/mmm", "property": "magnetic ground state among collinear orders", "method": {"name": "r²SCAN+rVV10", "program": "dft", "known_error": "On insulators without a U in our tests, it told rightly whether a magnet has a net moment or is an antiferromagnet in 124 of 135, missed measured ordered moments by 0.4 μB on average, and gave an order to 9 of 22 that really have none. Its competing phases and elements may have used any of our builds. Put on one zero, their energies agreed within 0.13 meV per atom in nine of ten, but about one magnetic run in fifty ended in another state."}, "notes": ["The moments are spins alone, and a site's is that within a sphere whose radius is about 0.4 of its atom's shortest bond. That holds only a third to three quarters of a 4d or 5d ion's spin.", "Without a U, the gap in r²SCAN+rVV10 of a compound with moments on an open d shell can be several times too narrow."], "caution": "Some of these results are doubtful; see the notes after them.", "values": {"magnetic_order": "antiferromagnetic", "kind_of_order_is_decided_in_this_method": false, "net_moment_μB_per_formula_unit": 0.0, "site_moments_μB": {"Ru": [1.36, -1.36], "Cl": [0.05, -0.05]}, "list_of_orders_from_another_structure_or_filling": [{"order": "the ground state's order (spins opposed in half of the Ru–Ru pairs at 7.23 Å)", "energy_meV_per_magnetic_atom": -0.6}, {"order": "parallel spins", "energy_meV_per_magnetic_atom": 0}, {"order": "spins opposed in all of the Ru–Ru pairs at 7.23 Å", "energy_meV_per_magnetic_atom": 4.2}]}, "structure": {"cell": {"a": 7.354, "c": 10.05}, "sites": [["Cs", "4d", 0, 0.5, 0.25], ["Ru", "2a", 0, 0, 0], ["Br", "4e", 0, 0, 0.2494], ["Cl", "8h", 0.2249, 0.2249, 0]], "relaxed_in": "r²SCAN+rVV10", "starting_structure": "a calculated one from the Alexandria database"}, "ground_state": {"method": "r²SCAN+rVV10", "program": "dft", "energy_above_hull_meV_per_atom": 1}, "notes_on_the_results": {"notes": ["By their coarse meshes of k-points, the list's energies can be several meV off.", "The runs in the list of orders had another structure, spin state or filling of the orbitals than the ground state, so their energies don't measure the coupling of its spins.", "The magnetic order is undecided, since the lowest states are too close to rank with confidence. One of them has a net moment of 2.0 μB per formula unit, and the values are for another. Spins are opposed in half of the Ru–Ru pairs at 7.23 Å and in all at 7.35 Å. The spins form alternating (110) layers, 5.2 Å apart. With its spins parallel, the net moment is 2.00 μB per formula unit, which counts the spin outside the spheres too.", "This is the lowest state found from 11 collinear starts. The list's distances and energies, per Ru, are from rougher runs with fewer k-points, on one structure close to the final one. With the two compared states relaxed and with the full k-points, this state lies 0.6 meV per Ru below parallel spins.", "Parallel spins gain 72 meV per Ru on leaving the crystal's symmetry, under which the electrons share a degenerate level's orbitals equally. That comes from filling some of those orbitals rather than others, together with the distortion, and mostly from the filling if the atoms hardly move. The comparison of the orders allows for it.", "The ground state leaves out spin–orbit coupling, which is strong on Ru, and can change or remove the moments, and with them the order and any gap."]}}